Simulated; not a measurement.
{"formula": "LiMgPdSn", "space_group": "F-43m", "property": "Bader charges", "method": {"name": "r²SCAN, with Bader's analysis of the density", "program": "our DFT code", "known_error": "In our tests on over 100 crystals, our DFT code's and VASP's mean charges of an element differed by 0.01 e in the median, and by about 0.3 e at most, in perchlorates, where our DFT code's match a calculation with all the electrons."}, "notes": ["A Bader charge is not an oxidation state: in a salt it's usually smaller, and in an alloy it also counts how the atoms share the space.", "Our own script averages the atoms' charges, and gives any maximum of the density on a bond between two like atoms of a non-metal or metalloid to those atoms.", "Electrons between the atoms, as in an electride, count as an atom's unless the density has a maximum there.", "The values leave out spin–orbit coupling."], "structure": {"cell": {"a": 6.46}, "sites": [["Li", "4a", 0, 0, 0], ["Mg", "4c", 0.25, 0.25, 0.25], ["Pd", "4b", 0.5, 0.5, 0.5], ["Sn", "4d", 0.75, 0.75, 0.75]], "relaxed_in": "r²SCAN", "starting_structure": "a measured one from the Crystallography Open Database"}, "values": {"mean_charges_e": {"Li": 0.85, "Mg": 1.56, "Pd": -1.7, "Sn": -0.71}, "mean_basin_volumes_Å3": {"Li": 3.5, "Mg": 6.4, "Pd": 28.2, "Sn": 29.2}}, "ground_state": {"method": "r²SCAN", "program": "our DFT code", "energy_above_hull_meV_per_atom": 0, "magnetic_order": "none"}, "run_times": {"this_property": ["Our DFT code, r²SCAN single point with Bader charges (4 atoms, 15×15×15 k-mesh): 11 s on 4 vCPUs (AMD EPYC)."]}}